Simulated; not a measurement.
{"formula": "Sc2Rh4Ir2C", "space_group": "I4/mmm", "property": "relaxed structure and formation energy", "method": {"name": "r²SCAN", "program": "dft", "known_error": "On alloys and other crystals with few anions or none in our tests, it missed measured formation enthalpies by 0.05 eV per atom and volumes by 1.5% on average. Its competing phases and elements may have used any of our builds. Put on one zero, their energies agreed within 0.13 meV per atom in nine of ten, but about one magnetic run in fifty ended in another state."}, "notes": ["A learned potential took the relaxation's first steps, and DFT finished it. No distortion of lower symmetry was looked for, except any that an order of spins or orbitals brings, so the crystal may be unstable against one.", "The values with spin–orbit coupling rest on a further run, with no atom moved. All the others leave it out.", "The hull is built from a list of measured and predicted phases of these elements, in the same method. Most of those were relaxed by a learned potential and then loosely by DFT, which in a few left the potential's cell as it was.", "In our tests the cohesive energies of 22 transition metals missed by 0.4 eV per atom on average, and a compound carries its elements' errors in proportion.", "The states at the Fermi level are averaged over about 0.1 eV.", "Our list of phases has no other structure of this formula, so none was compared."], "structure": {"cell": {"a": 5.633, "c": 7.923}, "sites": [["Sc", "4d", 0, 0.5, 0.25], ["Rh", "8h", 0.2568, 0.2568, 0], ["Ir", "4e", 0, 0, 0.2547], ["C", "2a", 0, 0, 0]], "relaxed_in": "r²SCAN", "before_relaxation": {"source": "a guess, made by putting other elements into another crystal's structure, and relaxing or resizing it with learned potentials", "space_group": "I4/mmm", "cell": {"a": 5.638, "c": 7.929}, "sites": [["Sc", "4d", 0, 0.5, 0.25], ["Rh", "8h", 0.2575, 0.2575, 0], ["Ir", "4e", 0, 0, 0.2543], ["C", "2a", 0, 0, 0]]}}, "values": {"formation_energy_eV_per_atom": -0.691, "energy_above_hull_meV_per_atom": 0, "cohesive_energy_eV_per_atom": 6.43, "band_gap_eV": 0.0, "states_at_fermi_level_per_eV_per_atom": 0.48, "unenhanced_sommerfeld_coefficient_mJ_per_K2_per_mol_of_atoms": 1.13, "density_g_per_cm3": 11.86, "volume_Å3_per_atom": 13.97, "magnetic_order": "none", "formation_energy_with_spin_orbit_eV_per_atom": -0.682, "band_gap_with_spin_orbit_eV": 0.0, "states_at_fermi_level_with_spin_orbit_per_eV_per_atom": 0.49, "dimensions_of_bonding": 3, "is_polar": false, "nearest_neighbours_Å": {"Ir–C": 2.02, "Rh–C": 2.05, "Sc–Rh": 2.81}, "neighbours": {"Sc": "8 Rh at 2.81 Å and 4 Ir at 2.82 Å [cuboctahedron]", "Rh": "1 C at 2.05 Å, 4 Rh (2 at 2.74 and 2 at 2.89 Å), 4 Ir (2 at 2.74 and 2 at 2.87 Å) and 4 Sc at 2.81 Å", "Ir": "1 C at 2.02 Å, 8 Rh (4 at 2.74 and 4 at 2.87 Å) and 4 Sc at 2.82 Å", "C": "2 Ir at 2.02 Å and 4 Rh at 2.05 Å [CIr₂Rh₄ octahedron]"}, "shortest_distances_of_other_pairs_Å": {"Ir–Ir": 3.89, "Sc–Sc": 3.96}, "lowest_mixture_of_other_formulas": [{"formula": "Sc2Rh6C", "space_group": "Fm-3m", "share_of_atoms": 0.667, "formation_energy_eV_per_atom": -0.693, "structure_is_from": "Alexandria"}, {"formula": "Sc2Ir6C", "space_group": "Fm-3m", "share_of_atoms": 0.333, "formation_energy_eV_per_atom": -0.663, "structure_is_by_analogy": true}], "energy_above_that_mixture_meV_per_atom": -8}, "notes_on_the_results": {"notes": ["The formation energy is relative to hcp Sc (ferromagnetic in r²SCAN, unlike the real metal; the moments lower that metal by about 40 meV per Sc atom), fcc Rh, fcc Ir and graphite.", "The relaxed crystal is itself among the listed phases, one built by analogy with a form of Sc₂Rh₄Ir₂B.", "No lower state came from starting with parallel or opposed spins."]}, "run_times": {"relaxation_and_ground_state": ["The learned potential PET-MAD, first guess at the structure, which DFT may not use (9 atoms): 13 s on 4 vCPUs (AMD EPYC).", "r²SCAN single point, 12 runs: from 9 s (9 atoms, 7×7×7 k-mesh, light settings) to 30 s (18 atoms, 150 k-points, spin-polarised, light settings) on 4 vCPUs (AMD EPYC), summing to 3.2 min.", "r²SCAN single point (18 atoms, 192 k-points, spin-polarised, light settings): 14 s on 16 vCPUs (AMD EPYC).", "r²SCAN relaxation (9 atoms, 7×7×7 k-mesh, 5 steps): 16 s on 4 vCPUs (AMD EPYC).", "r²SCAN single point with band energies (9 atoms, 7×7×7 k-mesh, bands at 163 k-points): 21 s on 4 vCPUs (AMD EPYC).", "r²SCAN single point with density of states (9 atoms, 5×5×5 k-mesh, 10×10×10 k-mesh for the density of states): 16 s on 4 vCPUs (AMD EPYC).", "r²SCAN+SOC single point with density of states (9 atoms, 5×5×5 k-mesh, 10×10×10 k-mesh for the density of states): 17 s on 16 vCPUs (AMD EPYC).", "Together these used 25 vCPU-minutes."]}}